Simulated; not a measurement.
{"formula": "FeCoGa2", "space_group": "P4/mmm", "property": "Bader charges", "method": {"name": "r²SCAN, with Bader's analysis of the density", "program": "our DFT code", "known_error": "In our tests on over 100 crystals, our DFT code's and VASP's mean charges of an element differed by 0.01 e in the median, and by about 0.3 e at most, in perchlorates, where our DFT code's match a calculation with all the electrons."}, "notes": ["A Bader charge is not an oxidation state: in a salt it's usually smaller, and in an alloy it also counts how the atoms share the space.", "Our own script averages the atoms' charges, and gives any maximum of the density on a bond between two like atoms of a non-metal or metalloid to those atoms.", "Electrons between the atoms, as in an electride, count as an atom's unless the density has a maximum there.", "The remaining notes are on the crystal's structure and ground state.", "r²SCAN puts the magnetic metals Cr, Fe and Co too low in energy beside many of their compounds, so one that has been made can seem unstable, most of all where that element is among its competing phases.", "r²SCAN can give a metal moments that are too large, or that the real one lacks, and can choose the wrong order."], "caution": "The crystal's structure or ground state is in some doubt; see the notes after the results.", "values": {"mean_charges_e": {"Fe": 0.01, "Co": -0.34, "Ga": 0.16}, "mean_basin_volumes_Å3": {"Fe": 12.2, "Co": 12.0, "Ga": 12.3}}, "structure": {"cell": {"a": 2.786, "c": 6.301}, "sites": [["Fe", "1a", 0, 0, 0], ["Co", "1b", 0, 0, 0.5], ["Ga", "2h", 0.5, 0.5, 0.2623]], "relaxed_in": "r²SCAN", "starting_structure": "a calculated one from the Alexandria database"}, "ground_state": {"method": "r²SCAN", "program": "our DFT code", "energy_above_hull_meV_per_atom": 93, "magnetic_order": "antiferromagnetic", "kind_of_order_is_decided_in_this_method": false}, "notes_on_the_results": {"notes": ["The remaining notes are on the crystal's structure and ground state.", "Learned potentials relaxed some other structures of this formula and put them higher, and DFT didn't calculate them, so one may still be lower.", "The magnetic order is undecided, since the lowest states are too close to rank with confidence.", "Against the structure on which the magnetic orders were first compared, the lowest one's relaxation strains the crystal by up to 3.3% and shifts atoms by up to 0.05 Å."]}, "run_times": {"this_property": ["Our DFT code, r²SCAN single point with Bader charges (8 atoms, 2,016 k-points, spin-polarised): 37 s on 16 vCPUs (AMD EPYC)."]}}